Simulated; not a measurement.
{"formula": "In(TeO3)Br", "space_group": "P2_1/c", "property": "one free layer's structure and bands, and the energy to peel it off the crystal", "method": {"name": "r²SCAN+rVV10, with HSE06 for the gap that is marked so", "program": "dft", "known_error": "In our tests its exfoliation energies lay within the wide scatter of measurements for three crystals and 35% under the one measurement for a fourth, the gaps of 11 monolayers were on average a fifth narrower than tunnelling spectra give on a substrate (which itself narrows them), and the ionisation energies of three dichalcogenides were within 0.15 eV of the usual values on a substrate, so that with the narrow gaps their affinities came out 0.4 to 0.6 eV too large, while wide-gap BN's ionisation energy was 1.5 eV too small. Those tests were all without HSE06."}, "notes": ["X lies along the layer's a, and Y along its b.", "The layer's other figures leave out spin–orbit coupling.", "The shortest contact between the crystal's layers is Br–O.", "The layer was relaxed with about 14 Å of vacuum between its images, keeping its symmetry, and wasn't tested for distortions or unstable vibrations. Its cell is converged to about 0.3% by its stress, with any steps made between relaxations in fixed cells.", "The space group and the ground state are the bulk crystal's, as are the sizes of the errors in the later notes, though their warnings about the method hold for the layer too.", "The remaining notes are on the crystal's structure and ground state.", "The gap in r²SCAN+rVV10 is typically 20 to 30% too narrow, by our tests."], "caution": "Some of these results are doubtful; see the notes after them.", "structure": {"free_layer": {"layer_group_in_its_standard_setting": "pman", "cell": {"a": 6.879, "b": 7.203, "gamma": 90.0}, "columns": ["element", "x", "y", "height_Å"], "atoms": [["In", 0.25, 0.25, -1.49], ["In", 0.25, 0.75, -1.49], ["In", 0.75, 0.25, 1.49], ["In", 0.75, 0.75, 1.49], ["Te", 0.7295, 0.5, -1.602], ["Te", 0.7705, 0.0, -1.602], ["Te", 0.2295, 0.0, 1.602], ["Te", 0.2705, 0.5, 1.602], ["Br", 0.2039, 0.5, -3.484], ["Br", 0.2962, 0.0, -3.484], ["Br", 0.7038, 0.0, 3.484], ["Br", 0.7962, 0.5, 3.484], ["O", 0.5551, 0.297, -1.465], ["O", 0.5551, 0.703, -1.465], ["O", 0.9449, 0.203, -1.465], ["O", 0.9449, 0.797, -1.465], ["O", 0.2152, 0.5, -0.277], ["O", 0.2848, 0.0, -0.277], ["O", 0.7152, 0.0, 0.277], ["O", 0.7848, 0.5, 0.277], ["O", 0.0551, 0.203, 1.465], ["O", 0.0551, 0.797, 1.465], ["O", 0.4449, 0.297, 1.465], ["O", 0.4449, 0.703, 1.465]], "relaxed_in": "r²SCAN+rVV10"}, "bulk_crystal": {"cell": {"a": 8.557, "b": 6.874, "c": 7.219, "beta": 103.05}, "sites": [["In", "4e", 0.1714, 0.2496, 0.2963], ["Te", "4e", 0.196, 0.7281, 0.5526], ["Br", "4e", 0.414, 0.2081, 0.6127], ["O", "4e", 0.0298, 0.2141, 0.5083], ["O", "4e", 0.1733, 0.5552, 0.7498], ["O", "4e", 0.176, 0.5544, 0.3444]], "relaxed_in": "r²SCAN+rVV10", "starting_structure": "a calculated one from the Materials Project"}}, "values": {"exfoliation_energy_meV_per_Å2": 22.9, "exfoliation_energy_meV_per_atom": 47, "layer_band_gap_eV": 3.79, "layer_gap_is_direct": true, "layer_valence_top_at": "a point 0.4 of the way from Γ to Y", "layer_conduction_bottom_at": "a point 0.4 of the way from Γ to Y", "layer_band_gap_hse06_eV": 4.61, "layer_band_gap_with_spin_orbit_eV": 3.75, "layer_ionisation_energy_eV": 7.13, "layer_electron_affinity_eV": 3.34, "layer_magnetic_order": "none", "layer_thickness_between_outermost_nuclei_Å": 6.97, "layer_strain_when_freed_percent": {"least": -0.2, "greatest": 0.1}, "layer_spacing_in_the_crystal_Å": 8.34, "shortest_contact_between_layers_Å": 3.6}, "ground_state": {"method": "r²SCAN+rVV10", "program": "dft", "energy_above_hull_meV_per_atom": 0, "magnetic_order": "none"}, "notes_on_the_results": {"notes": ["Where the edges lie is less sure than the gap, since other valleys may come close.", "In HSE06, by the DFT code, at the same positions and without spin–orbit coupling, the layer's gap is 4.61 eV, direct or nearly so. The crystal's gap in HSE06 is 4.19 eV.", "In the DFT code's r²SCAN+rVV10, the layer's gap is 3.75 eV with spin–orbit coupling and 3.79 eV without."]}, "run_times": {"this_property": ["r²SCAN+rVV10 single point, 4 runs (24 atoms): from 12 s to 19 s (both of those: 4×4×4 k-mesh) on 16 vCPUs (AMD EPYC), summing to 56 s.", "r²SCAN+rVV10 single point, 2 runs (24 atoms, cell with vacuum): 18 s (9 k-points) and 51 s (16 k-points) on 4 vCPUs (AMD EPYC).", "r²SCAN+rVV10 relaxation in a fixed cell, 4 runs (24 atoms, 16 k-points, cell with vacuum): from 18 s to 21 s (both of those: 6 steps) on 16 vCPUs (AMD EPYC), summing to 80 s.", "r²SCAN+rVV10 single point with band energies, 4 runs (24 atoms, cell with vacuum): from 20 s (12 k-points, bands at 29 k-points) to 30 s (16 k-points, bands at 49 k-points) on 16 vCPUs (AMD EPYC), summing to 1.7 min.", "HSE06 single point with band energies (24 atoms, 9 k-points, bands at 6 k-points, cell with vacuum): 38 s on 32 vCPUs (AMD EPYC).", "HSE06 single point (24 atoms, 18 k-points): 18 s on 16 vCPUs (AMD EPYC).", "r²SCAN+rVV10+SOC single point with band energies (24 atoms, 9 k-points, bands at 15 k-points, cell with vacuum): 71 s on 16 vCPUs (AMD EPYC).", "Together these used 1.9 vCPU-hours."]}}